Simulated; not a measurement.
{"formula": "C20H18N2O8", "space_group": "P-1", "property": "effective masses", "method": {"name": "r²SCAN+rVV10 without spin–orbit coupling or phonons, as the bare bands' conductivity masses, averaged over each edge's carriers at 300 K", "program": "The DFT code and BoltzTraP2 26.3.1"}, "notes": ["A carrier's mass is the harmonic mean over directions.", "The distance to the next band is the least at one k-point, among the states within 0.1 eV of the edge.", "A density-of-states mass gives the effective density of states at 300 K, and can lie under the conductivity mass where a band isn't parabolic.", "Values are capped at 50 mₑ. A heavier mass is only rough, and the interpolation's noise can make it far too light.", "Coordinates of k are in the reciprocal axes of the conventional cell.", "The remaining notes are on the crystal's structure and ground state.", "In a crystal of molecules, the gap in r²SCAN+rVV10 was typically 35 to 45% narrower than by G₀W₀ in our tests."], "values": {"electron_mass_mₑ": 3.1, "electron_masses_by_direction_mₑ": {"at 6° from b": 1.4, "at 27° from the normal to the bc plane": 6.0, "at 16° from [10−1]": 8.2}, "electron_density_of_states_mass_mₑ": 3.1, "effective_density_of_conduction_states_at_300_K_per_cm3": 1.4e+20, "conduction_bottom_at": "zone-boundary point k = (0, 0.5, −0.5)", "distance_to_the_next_conduction_band_eV": 0.86, "hole_mass_mₑ": 16, "hole_masses_by_direction_mₑ": {"at 8° from b": 8.4, "at 16° from a": 21, "at 14° from the normal to the ab plane": "over 50"}, "hole_density_of_states_mass_mₑ": 11, "effective_density_of_valence_states_at_300_K_per_cm3": 9.5e+20, "valence_top_at": "near k = (0.1, 0.45, −0.25)", "distance_to_the_next_valence_band_eV": 0.02}, "structure": {"cell": {"a": 5.629, "b": 8.64, "c": 10.694, "alpha": 112.32, "beta": 99.69, "gamma": 106.66}, "sites": [["C", "2i", 0.0231, 0.2286, 0.2615], ["C", "2i", 0.0373, 0.3618, 0.1006], ["C", "2i", 0.0413, 0.5225, 0.9515], ["C", "2i", 0.0487, 0.6621, 0.79], ["C", "2i", 0.1979, 0.2726, 0.0474], ["C", "2i", 0.2625, 0.1647, 0.1023], ["C", "2i", 0.3373, 0.7065, 0.4803], ["C", "2i", 0.4101, 0.2192, 0.6829], ["C", "2i", 0.4555, 0.8733, 0.2548], ["C", "2i", 0.4608, 0.2894, 0.5934], ["H", "2i", 0.0376, 0.7932, 0.6539], ["H", "2i", 0.1764, 0.4702, 0.9057], ["H", "2i", 0.1693, 0.5951, 0.7426], ["H", "2i", 0.2191, 0.0566, 0.2433], ["H", "2i", 0.2086, 0.8415, 0.3948], ["H", "2i", 0.2692, 0.2801, 0.9613], ["H", "2i", 0.2436, 0.2297, 0.7191], ["H", "2i", 0.3811, 0.0894, 0.0651], ["H", "2i", 0.3373, 0.3554, 0.5662], ["O", "2i", 0.1682, 0.7802, 0.46], ["O", "2i", 0.2711, 0.9127, 0.2989], ["O", "2i", 0.3322, 0.636, 0.5601], ["O", "2i", 0.4706, 0.0917, 0.8377], ["N", "2i", 0.1734, 0.1446, 0.2062]], "relaxed_in": "r²SCAN+rVV10", "starting_structure": "a measured one from the Crystallography Open Database"}, "ground_state": {"method": "r²SCAN+rVV10", "program": "dft", "energy_above_hull_meV_per_atom": 225, "magnetic_order": "none"}, "notes_on_the_results": {"notes": ["The valence band comes within 0.02 eV of its top at the zone-boundary point k = (0, 0.5, −0.5) too.", "Holes, whose edge lies at a point near k = (0.1, 0.45, −0.25): 8.36 mₑ at 8° from b, 20.9 at 16° from a and 56 at 14° from the normal to the ab plane, with a harmonic mean of 16.2. Their band comes within 0.02 eV of that edge at the zone-boundary point k = (0, 0.5, −0.5), where the gap counts as direct. Their density-of-states mass, with all bands and valleys, is 11.3 mₑ. At the edge's own wavevector, the next band lies 0.13 eV lower. Among the states within 0.1 eV of the edge, that vertical distance falls to about 0.02 eV.", "The remaining notes are on the crystal's structure and ground state.", "Its volume ends 5% smaller than in the measured structure from which it began. The calculation leaves out thermal and zero-point expansion."], "on_the_method": {"known_error": "We have no test on crystals of molecules or on bands as narrow as its electrons' and holes', whose masses depend strongly on the functional, and whose real carriers often hop as small polarons."}}, "run_times": {"this_property": ["r²SCAN+rVV10 single point with band energies, 6 runs (48 atoms, 24 k-points): from 8 s (bands at 1 k-point) to 35 s (bands at 320 k-points) on 16 vCPUs (Intel Xeon), summing to 2.1 min.", "BoltzTraP2, band interpolation and Boltzmann transport (48 atoms, 6 bands, 420 irreducible k-points): 5 s on 4 vCPUs (Intel Xeon).", "Together these used 34 vCPU-minutes."]}}